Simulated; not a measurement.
{"formula": "Al(SO4)(OH)", "space_group": "C2/c", "property": "orbital make-up of the electronic states", "method": {"name": "r²SCAN, with Löwdin's projections of the states", "program": "our DFT code", "known_error": "In our tests on 61 crystals, our DFT code and VASP agreed within 0.05 eV on a centre and 1 point on a share nine times in ten, but another choice of orbitals often changes a share by 10 to 60% of itself, and typically moves a centre by 0.1 eV, or by 0.3 for an early metal's d and 0.7 for a metal's p."}, "notes": ["Our DFT code projects the states on free atoms' orbitals, made orthogonal by Löwdin's method, and our own script averages over energy, so counts and shares are approximate.", "A shell's centre is the mean energy of the middle 80% of its filled states, over all its element's atoms, and its marks are the means around their 10% and 90% points. Its count includes its share of the bonds, so a formally empty shell has one too.", "What a shell has below the lowest energy that is counted, as in the 2s bands of N, O and F, is left out, so its count can be short.", "Energies are from the valence-band top, and states are counted down to −12 eV. A shell may have gaps between its marks, so its centre is a mean and needn't be a level. Weight in a distant band can pull a mark far out, and the centre too.", "The shares of the highest filled and the lowest empty state are means over any states that are degenerate with them. Those within 0.3 eV can differ, since a flatter band nearby can outweigh that state.", "The remaining notes are on the crystal's structure and ground state.", "The gap in r²SCAN is typically 20 to 30% too narrow, by our tests."], "caution": "Some of these results are doubtful; see the notes after them.", "structure": {"cell": {"a": 7.116, "b": 7.056, "c": 7.016, "beta": 119.27}, "sites": [["Al", "4a", 0, 0, 0], ["H", "4e", 0, 0.2222, 0.25], ["S", "4e", 0, 0.6234, 0.25], ["O", "4e", 0, 0.0853, 0.25], ["O", "8f", 0.0021, 0.2562, 0.5791], ["O", "8f", 0.1881, 0.502, 0.8457]], "relaxed_in": "r²SCAN", "starting_structure": "a calculated one from the Materials Project"}, "values": {"filled_shells": {"Al 3p": {"electrons_per_atom": 0.8, "centre_eV": -6.05, "lower_mark_eV": -9.9, "upper_mark_eV": -2.7}, "H 1s": {"electrons_per_atom": 0.3, "centre_eV": -5.49, "lower_mark_eV": -6.7, "upper_mark_eV": -3.6}, "S 3p": {"electrons_per_atom": 1.2, "centre_eV": -6.86, "lower_mark_eV": -8.2, "upper_mark_eV": -3.5}, "O 2p": {"electrons_per_atom": 5.0, "centre_eV": -3.3, "lower_mark_eV": -7.7, "upper_mark_eV": -0.7}}, "shares_within_0.3_eV_of_the_valence_band_top_percent": {"O 2p": 98, "the rest": 1}, "shares_within_0.3_eV_of_the_conduction_band_bottom_percent": {"H 1s": 9, "O 2p": 7, "Al 3p": 3, "the rest": 81}, "shares_of_the_highest_filled_state_percent": {"O 2p": 99, "the rest": 1}, "shares_of_the_lowest_empty_state_percent": {"H 1s": 10, "O 2p": 5, "the rest": 84}}, "ground_state": {"method": "r²SCAN", "program": "our DFT code", "energy_above_hull_meV_per_atom": 0, "magnetic_order": "none"}, "notes_on_the_results": {"notes": ["The rest of the states lies in shells that aren't named, such as most elements' outer s, or in no orbital, as between the atoms. At the conduction-band bottom it is so large that the named shells are a poor description."]}, "run_times": {"this_property": ["Our DFT code, r²SCAN single point with density of states (16 atoms, 144 k-points, 1,296-point k-mesh for the density of states): 16 s on 16 vCPUs (AMD EPYC)."]}}